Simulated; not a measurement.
{"material": "amorphous Ta₀.₆La₀.₄O₂.₁ on Si₃Ge", "family": "amorphous insulators on silicon, germanium and other cubic channels", "design": {"channel": "Si3Ge", "host": "Ta", "guest": "La", "share": 0.4, "nitrogen": 0}, "what": "one periodic stack of amorphous Ta₀.₆La₀.₄O₂.₁ and Si₃Ge(001), with two interfaces", "formula": "La14Ta20Ge24O87Si64", "method": "A stack is periodic, with two abrupt interfaces on Si₃Ge(001), and has no native oxide, interlayer, hydrogen or fixed charge. The insulator has just enough extra anions to take the electrons of the faces' cut bonds. The channel is an unstrained, ordered cell of eight atoms, and not a random alloy. The insulator was melted and quenched between the faces by the learned potential PET-MAD, with every mass set to 25 u, under restraints that keep the channel whole, its back bonds free of anions, the anions apart and the film unpolarised. Then r²SCAN relaxed it for up to about eight steps at one k-point, with the channel's inner planes held, and lined up the two sides by the potentials at their atoms. The insulator's edges are medians over 6 cells of the glass alone, which PET-MAD quenched and r²SCAN relaxed. They are from PBE0 with 1/ε∞ of exact exchange, in one snapshot of PET-MAD's zero-point and 300 K vibrations. The channel's edges are HSE06's at r²SCAN's lattice, with the valence edge raised as spin–orbit coupling raises r²SCAN's. The code is our DFT code, but for the channel's lattice and spin–orbit shift and the glass's ε∞, which are VASP's.", "check_against_measurements": {"summary": "This method failed its check, against internal photoemission from one group on 12 channels and photoemission from seven groups on silicon. Between channels, a change in the insulator's conduction edge over the channel's valence edge was 0.68 eV off (root mean square), where 0.5 was allowed and predicting no change gives 0.70. A change of insulator was 0.69 eV off for electrons, against 0.64, and 0.87 for holes, against 0.92. Without silica, both were about twice as far off as predicting no change. Against internal photoemission, the conduction edges of insulators other than silica lay 0.5 eV too low on silicon, on average, and 0.5 eV too high on germanium. Barriers for holes were 0.7 eV too high on average, and Al₂O₃'s and HfO₂'s on silicon 0.9 to 2.3 eV too high. Nine of the alloy channels weren't compared, SiGe among them. The channel's gap, which the barrier for electrons subtracts, is unchecked, as are the density, the permittivity and the bonds.", "properties": {}}, "caveats": ["The potential feels no long-range field, and it sets where the ions near the interface end up, and so the interface's dipole. Melting eight pairs again in r²SCAN moved their mean barriers by up to 0.7 eV, and the standard errors leave that out.", "A stack has a gap if r²SCAN gives it over 0.3 eV at its one k-point. The others are averaged in, and the mean is unsound if they are the majority.", "By our own rule, a cell is partly crystallised if its cations' strongest Bragg peak is over half a perfect crystal's. Glassy ones have 0.15 to 0.4 of it, and some lie between.", "The hybrid's gaps of these glasses can miss those of real films by about 2 eV either way. Silica's is 9.9 eV against a measured 8.9 (Afanas'ev and Stesmans, 2000)."], "against_photoemission": "This very pair wasn't compared. In the check's Ta₂O₅ on Si, the barrier for holes is 0.53 eV above one group's measured value. This design may miss by another amount.", "this_stack": {"electron_barrier_ev": 1.457, "hole_barrier_ev": 3.494, "r2scan_gap_at_one_k_point_ev": 0.99}, "mean_of_all_stacks": {"electron_barrier_ev": 1.637, "hole_barrier_ev": 3.313, "percent_with_a_gap": 100.0}, "partly_crystallised": false, "strongest_bragg_peak_of_the_cations": 0.284, "mean_atom_of_the_channel_faces": {"bonds_to_insulator_anions": 2.0, "bonds_to_insulator_cations": 0.0, "bonds_along_the_face": 0.0, "share_with_under_four_bonds": 0.0}, "largest_force_left_ev_angstrom": 0.048, "quench_ps": 13.8, "structure_from_learned_potential": {"lattice_angstrom": [[10.99, 0.0, 0.0], [0.0, 10.99, 0.0], [0.0, 0.0, 31.512]], "sites_fractional": [["Si", 0.9717, 0.9769, 0.4385], ["Si", 0.2701, 0.2749, 0.4421], ["Si", 0.9705, 0.4806, 0.4325], ["Si", 0.2822, 0.7803, 0.4438], ["Si", 0.482, 0.9909, 0.4387], ["Si", 0.7711, 0.2735, 0.4376], ["Si", 0.4746, 0.4832, 0.4369], ["Si", 0.7864, 0.7498, 0.4411], ["Ge", 0.1253, 0.3709, 0.3955], ["Si", 0.3733, 0.1306, 0.3957], ["Ge", 0.1277, 0.8737, 0.3987], ["Si", 0.3732, 0.6311, 0.3957], ["Ge", 0.6202, 0.3732, 0.395], ["Si", 0.8753, 0.1265, 0.395], ["Ge", 0.6269, 0.8657, 0.4002], ["Si", 0.8754, 0.6238, 0.3892], ["Si", 0.0007, 0.2474, 0.35], ["Ge", 0.2489, 0.0026, 0.351], ["Si", 0.0046, 0.7516, 0.3497], ["Ge", 0.2481, 0.5036, 0.3504], ["Si", 0.4988, 0.2476, 0.3498], ["Ge", 0.7473, 0.9978, 0.3515], ["Si", 0.5014, 0.7494, 0.3512], ["Ge", 0.7447, 0.4988, 0.3482], ["Si", 0.1236, 0.1264, 0.3052], ["Si", 0.3764, 0.3736, 0.3052], ["Si", 0.1236, 0.6264, 0.3052], ["Si", 0.3764, 0.8736, 0.3052], ["Si", 0.6236, 0.1264, 0.3052], ["Si", 0.8764, 0.3736, 0.3052], ["Si", 0.6236, 0.6264, 0.3052], ["Si", 0.8764, 0.8736, 0.3052], ["Si", 0.9986, 0.0014, 0.2625], ["Si", 0.2514, 0.2486, 0.2625], ["Si", 0.9986, 0.5014, 0.2625], ["Si", 0.2514, 0.7486, 0.2625], ["Si", 0.4986, 0.0014, 0.2625], ["Si", 0.7514, 0.2486, 0.2625], ["Si", 0.4986, 0.5014, 0.2625], ["Si", 0.7514, 0.7486, 0.2625], ["Ge", 0.1236, 0.3736, 0.2189], ["Si", 0.3764, 0.1264, 0.2189], ["Ge", 0.1236, 0.8736, 0.2189], ["Si", 0.3764, 0.6264, 0.2189], ["Ge", 0.6236, 0.3736, 0.2189], ["Si", 0.8764, 0.1264, 0.2189], ["Ge", 0.6236, 0.8736, 0.2189], ["Si", 0.8764, 0.6264, 0.2189], ["Si", 0.9986, 0.2486, 0.1744], ["Ge", 0.2514, 0.0014, 0.1744], ["Si", 0.9986, 0.7486, 0.1744], ["Ge", 0.2514, 0.5014, 0.1744], ["Si", 0.4986, 0.2486, 0.1744], ["Ge", 0.7514, 0.0014, 0.1744], ["Si", 0.4986, 0.7486, 0.1744], ["Ge", 0.7514, 0.5014, 0.1744], ["Si", 0.1236, 0.1264, 0.1308], ["Si", 0.3764, 0.3736, 0.1308], ["Si", 0.1236, 0.6264, 0.1308], ["Si", 0.3764, 0.8736, 0.1308], ["Si", 0.6236, 0.1264, 0.1308], ["Si", 0.8764, 0.3736, 0.1308], ["Si", 0.6236, 0.6264, 0.1308], ["Si", 0.8764, 0.8736, 0.1308], ["Si", 0.9939, 0.003, 0.086], ["Si", 0.2571, 0.2462, 0.0888], ["Si", 0.0001, 0.4979, 0.0893], ["Si", 0.252, 0.7525, 0.0874], ["Si", 0.4996, 0.9976, 0.0873], ["Si", 0.7489, 0.2497, 0.0863], ["Si", 0.4961, 0.5004, 0.0882], ["Si", 0.7554, 0.7472, 0.0876], ["Ge", 0.1305, 0.3735, 0.048], ["Si", 0.3809, 0.1268, 0.0432], ["Ge", 0.1143, 0.8661, 0.0431], ["Si", 0.3876, 0.6363, 0.0446], ["Ge", 0.6078, 0.3651, 0.0433], ["Si", 0.8756, 0.1342, 0.0399], ["Ge", 0.6255, 0.8682, 0.0442], ["Si", 0.8818, 0.6209, 0.0447], ["Si", 0.0263, 0.2472, 1.0], ["Ge", 0.2281, 0.0194, 0.0037], ["Si", 0.0154, 0.7173, 0.9964], ["Ge", 0.242, 0.5223, 0.0065], ["Si", 0.5156, 0.2206, 0.994], ["Ge", 0.7307, 0.0095, 0.9974], ["Si", 0.5347, 0.723, 0.9974], ["Ge", 0.7354, 0.503, 0.0047], ["Ta", 0.384, 0.5555, 0.7001], ["Ta", 0.0812, 0.6924, 0.662], ["La", 0.5075, 0.7377, 0.8121], ["O", 0.5706, 0.612, 0.8766], ["O", 0.4911, 0.9226, 0.7413], ["La", 0.5948, 0.65, 0.5337], ["O", 0.1518, 0.8378, 0.889], ["O", 0.2495, 0.9692, 0.9517], ["La", 0.1521, 0.2096, 0.8148], ["O", 0.0791, 0.8591, 0.8055], ["O", 0.3941, 0.7485, 0.5624], ["O", 0.6898, 0.7148, 0.6582], ["O", 0.3007, 0.3859, 0.7277], ["O", 0.6128, 0.5211, 0.5987], ["O", 0.2473, 0.5364, 0.5418], ["O", 0.0575, 0.6046, 0.8686], ["O", 0.2114, 0.2385, 0.4866], ["O", 0.5309, 0.5457, 0.4782], ["O", 0.5869, 0.07, 0.8093], ["O", 0.8753, 0.8675, 0.4497], ["O", 0.2678, 0.0812, 0.7617], ["O", 0.3845, 0.8861, 0.4544], ["O", 0.7188, 0.2186, 0.4822], ["O", 0.7039, 0.9557, 0.6951], ["O", 0.262, 0.4161, 0.8165], ["O", 0.0493, 0.731, 0.5426], ["O", 0.7038, 0.295, 0.8868], ["O", 0.9332, 0.6223, 0.6433], ["O", 0.8751, 0.9033, 0.8703], ["O", 0.0075, 0.5624, 0.4738], ["O", 0.4671, 0.0724, 0.8965], ["Ta", 0.2281, 0.6931, 0.5505], ["Ta", 0.1989, 0.4905, 0.7683], ["O", 0.762, 0.0539, 0.5454], ["O", 0.8264, 0.5557, 0.7429], ["O", 0.6124, 0.8311, 0.5695], ["Ta", 0.9367, 0.6147, 0.5267], ["Ta", 0.7618, 0.5984, 0.6261], ["O", 0.4962, 0.9079, 0.6461], ["La", 0.1537, 0.4504, 0.9099], ["O", 0.0215, 0.084, 0.7737], ["Ta", 0.9346, 0.0653, 0.541], ["O", 0.7981, 0.5159, 0.8838], ["O", 0.4128, 0.4589, 0.6523], ["O", 0.7816, 0.4139, 0.9608], ["La", 0.4636, 0.359, 0.7863], ["O", 0.0005, 0.0263, 0.4874], ["La", 0.6888, 0.0562, 0.8803], ["O", 0.0577, 0.0669, 0.859], ["O", 0.4824, 0.3686, 0.8674], ["O", 0.8537, 0.9127, 0.7689], ["La", 0.3557, 0.2131, 0.6853], ["O", 0.9813, 0.7415, 0.7187], ["O", 0.4876, 0.1834, 0.7435], ["La", 0.1656, 0.3331, 0.5496], ["La", 0.3736, 0.874, 0.9022], ["La", 0.9207, 0.4967, 0.8165], ["O", 0.3103, 0.6951, 0.8476], ["Ta", 0.6404, 0.4606, 0.8673], ["O", 0.5333, 0.062, 0.4808], ["Ta", 0.471, 0.9009, 0.5873], ["O", 0.7997, 0.6435, 0.5689], ["O", 0.6585, 0.461, 0.8095], ["O", 0.4844, 0.7871, 0.9558], ["O", 0.1738, 0.6758, 0.6124], ["O", 0.821, 0.1055, 0.8223], ["La", 0.1191, 0.9423, 0.7347], ["Ta", 0.8594, 0.3204, 0.9155], ["Ta", 0.9462, 0.9882, 0.8222], ["O", 0.2411, 0.7403, 0.491], ["O", 0.8712, 0.3792, 0.4501], ["Ta", 0.6219, 0.1403, 0.526], ["O", 0.6217, 0.125, 0.9805], ["O", 0.4532, 0.2648, 0.9501], ["O", 0.5494, 0.475, 0.723], ["O", 0.3699, 0.5796, 0.7638], ["O", 0.2949, 0.462, 0.9591], ["Ta", 0.5825, 0.8438, 0.6962], ["O", 0.7823, 0.6798, 0.4877], ["O", 0.9779, 0.3501, 0.8721], ["O", 0.0646, 0.3838, 0.7712], ["O", 0.5076, 0.0541, 0.5641], ["O", 0.4563, 0.7016, 0.6905], ["O", 0.7499, 0.3035, 0.7425], ["O", 0.1197, 0.6175, 0.9822], ["O", 0.0931, 0.8624, 0.6588], ["O", 0.3669, 0.3437, 0.5791], ["O", 0.0116, 0.9889, 0.5867], ["Ta", 0.1628, 0.0144, 0.6205], ["O", 0.2021, 0.6028, 0.698], ["Ta", 0.5106, 0.3668, 0.6045], ["O", 0.7556, 0.9394, 0.9475], ["O", 0.9499, 0.7761, 0.9559], ["Ta", 0.4029, 0.2284, 0.8919], ["O", 0.3749, 0.3792, 0.4509], ["O", 0.6448, 0.6286, 0.9809], ["O", 0.6057, 0.8499, 0.8675], ["O", 0.2843, 0.9351, 0.5917], ["O", 0.2166, 0.0508, 0.6767], ["La", 0.7416, 0.7452, 0.9084], ["Ta", 0.1459, 0.7322, 0.8428], ["O", 0.1061, 0.1266, 0.9862], ["Ta", 0.4267, 0.0456, 0.7858], ["O", 0.008, 0.3334, 0.9579], ["La", 0.0199, 0.9733, 0.9267], ["O", 0.5266, 0.2458, 0.6443], ["O", 0.8695, 0.1557, 0.9234], ["O", 0.9707, 0.2195, 0.5484], ["O", 0.9856, 0.4819, 0.5547], ["O", 0.1809, 0.1738, 0.6057], ["O", 0.3854, 0.9125, 0.8205], ["O", 0.2377, 0.2515, 0.8934], ["O", 0.3763, 0.1832, 0.8269], ["O", 0.6649, 0.7482, 0.7449], ["La", 0.7204, 0.0929, 0.7537], ["O", 0.1097, 0.6228, 0.7885], ["Ta", 0.8388, 0.7451, 0.7547], ["Ta", 0.7172, 0.4483, 0.7182], ["O", 0.6009, 0.2836, 0.557], ["O", 0.851, 0.6961, 0.8098], ["O", 0.7584, 0.45, 0.6607]]}, "structure_after_r2scan": {"lattice_angstrom": [[10.99, 0.0, 0.0], [0.0, 10.99, 0.0], [0.0, 0.0, 31.512]], "sites_fractional": [["Si", 0.9709, 0.9791, 0.437], ["Si", 0.2723, 0.2759, 0.4392], ["Si", 0.9702, 0.4833, 0.4307], ["Si", 0.2818, 0.7821, 0.4415], ["Si", 0.4824, 0.9918, 0.4359], ["Si", 0.77, 0.2762, 0.4357], ["Si", 0.4752, 0.4852, 0.4345], ["Si", 0.7869, 0.7515, 0.4385], ["Ge", 0.1249, 0.3725, 0.3948], ["Si", 0.3748, 0.1317, 0.3941], ["Ge", 0.1266, 0.8754, 0.398], ["Si", 0.3727, 0.6327, 0.3948], ["Ge", 0.6201, 0.3748, 0.3935], ["Si", 0.8751, 0.1285, 0.3945], ["Ge", 0.6263, 0.8653, 0.3992], ["Si", 0.876, 0.6251, 0.3877], ["Si", 0.0008, 0.2483, 0.3494], ["Ge", 0.2498, 0.003, 0.35], ["Si", 0.0051, 0.7526, 0.3488], ["Ge", 0.2488, 0.5043, 0.3496], ["Si", 0.4995, 0.2483, 0.3485], ["Ge", 0.7484, 0.9982, 0.3509], ["Si", 0.5009, 0.7493, 0.3502], ["Ge", 0.7458, 0.4992, 0.3472], ["Si", 0.1236, 0.1264, 0.3052], ["Si", 0.3764, 0.3736, 0.3052], ["Si", 0.1236, 0.6264, 0.3052], ["Si", 0.3764, 0.8736, 0.3052], ["Si", 0.6236, 0.1264, 0.3052], ["Si", 0.8764, 0.3736, 0.3052], ["Si", 0.6236, 0.6264, 0.3052], ["Si", 0.8764, 0.8736, 0.3052], ["Si", 0.9986, 0.0014, 0.2625], ["Si", 0.2514, 0.2486, 0.2625], ["Si", 0.9986, 0.5014, 0.2625], ["Si", 0.2514, 0.7486, 0.2625], ["Si", 0.4986, 0.0014, 0.2625], ["Si", 0.7514, 0.2486, 0.2625], ["Si", 0.4986, 0.5014, 0.2625], ["Si", 0.7514, 0.7486, 0.2625], ["Ge", 0.1236, 0.3736, 0.2189], ["Si", 0.3764, 0.1264, 0.2189], ["Ge", 0.1236, 0.8736, 0.2189], ["Si", 0.3764, 0.6264, 0.2189], ["Ge", 0.6236, 0.3736, 0.2189], ["Si", 0.8764, 0.1264, 0.2189], ["Ge", 0.6236, 0.8736, 0.2189], ["Si", 0.8764, 0.6264, 0.2189], ["Si", 0.9986, 0.2486, 0.1744], ["Ge", 0.2514, 0.0014, 0.1744], ["Si", 0.9986, 0.7486, 0.1744], ["Ge", 0.2514, 0.5014, 0.1744], ["Si", 0.4986, 0.2486, 0.1744], ["Ge", 0.7514, 0.0014, 0.1744], ["Si", 0.4986, 0.7486, 0.1744], ["Ge", 0.7514, 0.5014, 0.1744], ["Si", 0.1236, 0.1264, 0.1308], ["Si", 0.3764, 0.3736, 0.1308], ["Si", 0.1236, 0.6264, 0.1308], ["Si", 0.3764, 0.8736, 0.1308], ["Si", 0.6236, 0.1264, 0.1308], ["Si", 0.8764, 0.3736, 0.1308], ["Si", 0.6236, 0.6264, 0.1308], ["Si", 0.8764, 0.8736, 0.1308], ["Si", 0.9948, 0.0018, 0.0858], ["Si", 0.2568, 0.2468, 0.0887], ["Si", 0.001, 0.4975, 0.0889], ["Si", 0.2522, 0.7529, 0.0872], ["Si", 0.4998, 0.9971, 0.087], ["Si", 0.7486, 0.2494, 0.0861], ["Si", 0.4968, 0.4998, 0.0878], ["Si", 0.7549, 0.7475, 0.0875], ["Ge", 0.1318, 0.3735, 0.0468], ["Si", 0.3805, 0.1266, 0.0428], ["Ge", 0.1146, 0.8655, 0.042], ["Si", 0.3885, 0.6372, 0.0442], ["Ge", 0.6091, 0.3654, 0.0423], ["Si", 0.8755, 0.1332, 0.0396], ["Ge", 0.6256, 0.8685, 0.0433], ["Si", 0.8814, 0.6206, 0.0445], ["Si", 0.0271, 0.2434, 0.0002], ["Ge", 0.2295, 0.0182, 0.003], ["Si", 0.0141, 0.715, 0.996], ["Ge", 0.2452, 0.5232, 0.0059], ["Si", 0.5158, 0.2205, 0.9941], ["Ge", 0.7305, 0.0109, 0.9967], ["Si", 0.5361, 0.7228, 0.9963], ["Ge", 0.7381, 0.5021, 0.004], ["Ta", 0.3954, 0.5621, 0.6996], ["Ta", 0.088, 0.6897, 0.6601], ["La", 0.5124, 0.7415, 0.8091], ["O", 0.576, 0.6111, 0.8693], ["O", 0.5085, 0.9372, 0.7393], ["La", 0.5986, 0.6495, 0.5314], ["O", 0.1561, 0.8357, 0.8879], ["O", 0.2525, 0.9688, 0.9507], ["La", 0.1516, 0.2151, 0.816], ["O", 0.0861, 0.8592, 0.8043], ["O", 0.3985, 0.7464, 0.5603], ["O", 0.6911, 0.719, 0.6553], ["O", 0.3085, 0.3889, 0.7234], ["O", 0.6219, 0.52, 0.5953], ["O", 0.2503, 0.5377, 0.5371], ["O", 0.0667, 0.6032, 0.867], ["O", 0.214, 0.2398, 0.484], ["O", 0.5335, 0.546, 0.4759], ["O", 0.59, 0.0765, 0.8093], ["O", 0.8731, 0.8706, 0.447], ["O", 0.2773, 0.0839, 0.7553], ["O", 0.3828, 0.8893, 0.451], ["O", 0.714, 0.2251, 0.4803], ["O", 0.7176, 0.9595, 0.6924], ["O", 0.2625, 0.4137, 0.8115], ["O", 0.0531, 0.7329, 0.5407], ["O", 0.707, 0.294, 0.8859], ["O", 0.9373, 0.6257, 0.6412], ["O", 0.8771, 0.9014, 0.8692], ["O", 0.0097, 0.5634, 0.4721], ["O", 0.4675, 0.0779, 0.8948], ["Ta", 0.232, 0.693, 0.5485], ["Ta", 0.1987, 0.4896, 0.7632], ["O", 0.7587, 0.0584, 0.5431], ["O", 0.8351, 0.5564, 0.742], ["O", 0.6133, 0.8348, 0.566], ["Ta", 0.9393, 0.6176, 0.5252], ["Ta", 0.7653, 0.6016, 0.6241], ["O", 0.5032, 0.9111, 0.6441], ["La", 0.1484, 0.4545, 0.9132], ["O", 0.0297, 0.0872, 0.7745], ["Ta", 0.9313, 0.0679, 0.5391], ["O", 0.8032, 0.5165, 0.8818], ["O", 0.4283, 0.482, 0.6488], ["O", 0.7835, 0.4166, 0.9588], ["La", 0.4642, 0.3673, 0.785], ["O", 0.9994, 0.0265, 0.486], ["La", 0.6918, 0.0572, 0.8794], ["O", 0.0615, 0.0645, 0.8592], ["O", 0.4884, 0.3689, 0.8651], ["O", 0.8663, 0.9148, 0.7662], ["La", 0.3567, 0.2047, 0.6874], ["O", 0.9894, 0.743, 0.7168], ["O", 0.4947, 0.1912, 0.7438], ["La", 0.165, 0.3352, 0.5459], ["La", 0.3777, 0.8773, 0.9008], ["La", 0.928, 0.501, 0.8158], ["O", 0.3189, 0.7005, 0.8453], ["Ta", 0.6484, 0.459, 0.8641], ["O", 0.5357, 0.0608, 0.4779], ["Ta", 0.4723, 0.9012, 0.5853], ["O", 0.8042, 0.6494, 0.5671], ["O", 0.6719, 0.4499, 0.8065], ["O", 0.4935, 0.784, 0.9527], ["O", 0.1789, 0.6684, 0.6103], ["O", 0.8252, 0.1013, 0.8209], ["La", 0.1158, 0.9472, 0.7321], ["Ta", 0.8622, 0.318, 0.9147], ["Ta", 0.9516, 0.9852, 0.8219], ["O", 0.2428, 0.7434, 0.4892], ["O", 0.8697, 0.3827, 0.4478], ["Ta", 0.6184, 0.1434, 0.524], ["O", 0.6206, 0.1249, 0.979], ["O", 0.4534, 0.2687, 0.9501], ["O", 0.5578, 0.4794, 0.7217], ["O", 0.3774, 0.5771, 0.7635], ["O", 0.3021, 0.4745, 0.957], ["Ta", 0.5921, 0.8521, 0.6942], ["O", 0.784, 0.6819, 0.4853], ["O", 0.9805, 0.348, 0.8709], ["O", 0.0648, 0.385, 0.7676], ["O", 0.5024, 0.0539, 0.561], ["O", 0.4591, 0.7139, 0.6938], ["O", 0.7626, 0.2976, 0.7357], ["O", 0.1177, 0.6143, 0.9815], ["O", 0.103, 0.8578, 0.656], ["O", 0.3627, 0.3543, 0.5796], ["O", 0.0063, 0.9903, 0.5854], ["Ta", 0.1603, 0.0142, 0.6161], ["O", 0.209, 0.6014, 0.6975], ["Ta", 0.5084, 0.372, 0.6037], ["O", 0.7558, 0.9398, 0.9468], ["O", 0.9488, 0.7721, 0.9549], ["Ta", 0.406, 0.2351, 0.8919], ["O", 0.3765, 0.3803, 0.4482], ["O", 0.6468, 0.6281, 0.98], ["O", 0.6048, 0.8528, 0.8669], ["O", 0.2843, 0.9288, 0.5901], ["O", 0.1983, 0.063, 0.6727], ["La", 0.7358, 0.7457, 0.9093], ["Ta", 0.1537, 0.7322, 0.841], ["O", 0.107, 0.1247, 0.9844], ["Ta", 0.4299, 0.0541, 0.7856], ["O", 0.0066, 0.3299, 0.958], ["La", 0.0208, 0.9692, 0.9267], ["O", 0.5202, 0.2509, 0.6435], ["O", 0.8718, 0.1529, 0.922], ["O", 0.9697, 0.2216, 0.5454], ["O", 0.9865, 0.4839, 0.553], ["O", 0.1848, 0.1673, 0.5965], ["O", 0.3891, 0.9152, 0.817], ["O", 0.2411, 0.2619, 0.8923], ["O", 0.3739, 0.1846, 0.8256], ["O", 0.6744, 0.7526, 0.7423], ["La", 0.7222, 0.093, 0.7528], ["O", 0.1174, 0.6226, 0.787], ["Ta", 0.8471, 0.746, 0.7527], ["Ta", 0.7259, 0.448, 0.7172], ["O", 0.5942, 0.2846, 0.5557], ["O", 0.8591, 0.6997, 0.8082], ["O", 0.7637, 0.455, 0.6596]]}, "definitions": "The barrier for holes is the channel's valence edge less the insulator's, and that for electrons is the insulator's conduction edge less the channel's. By our own rule, the glass's valence edge passes over one filled level for every 20 anions, which in oxides usually puts it 0.2 to 0.7 eV under the highest, and with nitrogen can put it further. Its conduction edge passes over up to as many empty levels that are spread over fewer than ten atoms.", "run_times": ["r²SCAN and HSE06 on the channel's crystal in our DFT code (8 atoms): 120 s on 16 vCPUs (Intel Xeon).", "melt, quench and vibrations of the glass with PET-MAD, 6 runs (93 atoms): 1,301 to 1,402 s each on 4 vCPUs (AMD EPYC).", "r²SCAN relaxation of the glass in our DFT code, 6 runs (93 atoms): 274 to 782 s each on 16 vCPUs (AMD EPYC, Intel Xeon).", "levels of the glass in our DFT code, once with HSE06 and twice with dielectric-dependent PBE0, 6 runs (93 atoms): 253 to 1,895 s each on 16 vCPUs (AMD EPYC, Intel Xeon).", "melt and quench of the insulator on the channel with PET-MAD, 10 runs (209 atoms): 513 to 1,065 s each on 16 vCPUs (AMD EPYC, Intel Xeon).", "r²SCAN relaxation of the stack in our DFT code, 10 runs (209 atoms): 185 to 395 s each on 16 vCPUs (AMD EPYC, Intel Xeon)."]}